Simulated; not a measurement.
{"series": "Ions by the loss of X from Mo(O)X, in the gas", "what_changes": "the ligand X", "about": "These values are gathered from the members' own records, and the series may have further members that aren't given here. A pair of members is compared in the methods that have both. The methods disagree on it if two put it in opposite orders, each by more than any stated margin, and it's otherwise too close to tell if one is within that margin. Signs are counted likewise. A percentage is null where the mean size is within the margin. Agreement between methods doesn't show that they're right.", "quantities": [{"quantity": "the threshold at 0 K of dissociative attachment, with the electron on what is lost, in eV", "methods_and_checks": ["A threshold is the least energy that an electron has to bring for the parts at rest, with no barrier or resonance calculated, and a negative one means that the step gives out energy. Single points in PySCF, in a triple-zeta basis with diffuse functions (quadruple zeta for CCSD(T)), on ωB97X-D3(BJ) structures, with a shared spin–orbit shift and, unless the value is vertical, zero-point energy. A member may never have been made. Each ion has the lowest form that any start reached. Other isomers weren't searched for, and may lie lower. Thresholds of attachment aren't checked against measurements."], "members": [{"member": "e⁻ + Mo(O)H → MoO + H⁻ (X = H)", "ωB97M-V": 2.24, "PBE0-D3(BJ)": 2.25, "r²SCAN-D4": 2.21, "B2GP-PLYP-D3(BJ)": 2.42, "CCSD(T)": 2.25}, {"member": "e⁻ + Mo(O)Me → MoO + CH3⁻ (X = Me)", "ωB97M-V": 2.83, "PBE0-D3(BJ)": 2.87, "r²SCAN-D4": 2.83, "B2GP-PLYP-D3(BJ)": 2.93, "CCSD(T)": 2.81}, {"member": "e⁻ + Mo(O)Et → MoO + C2H5⁻ (X = Et)", "ωB97M-V": 2.95, "PBE0-D3(BJ)": 3.02, "r²SCAN-D4": 3.0, "B2GP-PLYP-D3(BJ)": 3.08, "CCSD(T)": 2.96}, {"member": "e⁻ + MoOF → MoO + F⁻ (X = F)", "ωB97M-V": 2.68, "PBE0-D3(BJ)": 2.63, "r²SCAN-D4": 2.71, "B2GP-PLYP-D3(BJ)": 2.7, "CCSD(T)": 2.71}, {"member": "e⁻ + MoOCl → MoO + Cl⁻ (X = Cl)", "ωB97M-V": 1.15, "PBE0-D3(BJ)": 1.14, "r²SCAN-D4": 1.15, "B2GP-PLYP-D3(BJ)": 1.28, "CCSD(T)": 1.23}, {"member": "e⁻ + MoOBr → MoO + Br⁻ (X = Br)", "ωB97M-V": 0.8, "PBE0-D3(BJ)": 0.8, "r²SCAN-D4": 0.79, "B2GP-PLYP-D3(BJ)": 0.97, "CCSD(T)": 0.86}, {"member": "e⁻ + MoO(NH2) → MoO + NH2⁻ (X = NH2, amido)", "ωB97M-V": 3.34, "PBE0-D3(BJ)": 3.37, "r²SCAN-D4": 3.36, "B2GP-PLYP-D3(BJ)": 3.43, "CCSD(T)": 3.33}, {"member": "e⁻ + MoO(NMe2) → MoO + NMe2⁻ (X = NMe2, dimethylamido)", "ωB97M-V": 3.1, "PBE0-D3(BJ)": 3.12, "r²SCAN-D4": 3.1, "B2GP-PLYP-D3(BJ)": 3.31, "CCSD(T)": 3.22}, {"member": "e⁻ + MoO(OH) → MoO + OH⁻ (X = OH, hydroxo)", "ωB97M-V": 3.25, "PBE0-D3(BJ)": 3.24, "r²SCAN-D4": 3.27, "B2GP-PLYP-D3(BJ)": 3.3, "CCSD(T)": 3.25}, {"member": "e⁻ + MoO(OMe) → MoO + OCH3⁻ (X = OMe, methoxo)", "ωB97M-V": 2.99, "PBE0-D3(BJ)": 2.95, "r²SCAN-D4": 2.97, "B2GP-PLYP-D3(BJ)": 3.15, "CCSD(T)": 3.08}, {"member": "e⁻ + MoO(OEt) → MoO + OEt⁻ (X = OEt, ethoxo)", "ωB97M-V": 2.9, "PBE0-D3(BJ)": 2.86, "r²SCAN-D4": 2.86, "B2GP-PLYP-D3(BJ)": 3.05, "CCSD(T)": 2.98}, {"member": "e⁻ + MoO(acac) → MoO + acac⁻ (X = acac, acetylacetonato)", "note": "The quartet of MoO(acac) lies too close to its doublet to be sure of its spin.", "ωB97M-V": 2.39, "PBE0-D3(BJ)": 2.3, "r²SCAN-D4": 2.32, "B2GP-PLYP-D3(BJ)": 2.53}, {"member": "e⁻ + MoO(Me-amd) → MoO + Me-amd⁻ (X = Me-amd, N,N'-dimethylacetamidinato)", "ωB97M-V": 2.91, "PBE0-D3(BJ)": 2.91, "r²SCAN-D4": 2.82, "B2GP-PLYP-D3(BJ)": 3.06, "CCSD(T)": 2.95}], "agreement": {"margin": 0.05, "all methods": {"on_each_member's_sign": {"agree": 13, "disagree": 0}, "on_each_pair's_order": {"agree": 69, "disagree": 1, "too_close_to_tell": 8}}, "PBE0-D3(BJ) against ωB97M-V": {"on_each_member's_sign": {"agree": 13, "disagree": 0}, "on_each_pair's_order": {"agree": 70, "disagree": 0, "too_close_to_tell": 8}, "mean_difference": -0.00538, "mean_absolute_difference_as_percent_of_the_mean_size": 1.2, "mean_absolute_difference_in_changes_between_members_as_percent_of_their_mean_size": 6.1}, "r²SCAN-D4 against ωB97M-V": {"on_each_member's_sign": {"agree": 13, "disagree": 0}, "on_each_pair's_order": {"agree": 72, "disagree": 0, "too_close_to_tell": 6}, "mean_difference": -0.0108, "mean_absolute_difference_as_percent_of_the_mean_size": 1.1, "mean_absolute_difference_in_changes_between_members_as_percent_of_their_mean_size": 5.6}, "B2GP-PLYP-D3(BJ) against ωB97M-V": {"on_each_member's_sign": {"agree": 13, "disagree": 0}, "on_each_pair's_order": {"agree": 73, "disagree": 0, "too_close_to_tell": 5}, "mean_difference": 0.129, "mean_absolute_difference_as_percent_of_the_mean_size": 5.0, "mean_absolute_difference_in_changes_between_members_as_percent_of_their_mean_size": 7.4}, "CCSD(T) against ωB97M-V": {"on_each_member's_sign": {"agree": 12, "disagree": 0}, "on_each_pair's_order": {"agree": 61, "disagree": 0, "too_close_to_tell": 5}, "mean_difference": 0.0408, "mean_absolute_difference_as_percent_of_the_mean_size": 1.8, "mean_absolute_difference_in_changes_between_members_as_percent_of_their_mean_size": 6.4}}}, {"quantity": "the threshold at 0 K of dissociative ionisation, in eV", "methods_and_checks": ["A threshold is the least energy that an electron has to bring for the parts at rest, with no barrier or resonance calculated, and a negative one means that the step gives out energy. Single points in PySCF, in a triple-zeta basis with diffuse functions (quadruple zeta for CCSD(T)), on ωB97X-D3(BJ) structures, with a shared spin–orbit shift and, unless the value is vertical, zero-point energy. A member may never have been made. Each ion has the lowest form that any start reached. Other isomers weren't searched for, and may lie lower. The check that follows covers only the members that are marked as within it. On 16 measured thresholds of dissociative ionisation (of halomethanes, three hydrides and three carbonyls), ωB97M-V is off by a mean of 0.25 eV (2.1%), which passes the limit of 3% that was set beforehand, as do its trends."], "members": [{"member": "e⁻ + Mo(O)H → MoO⁺ + H + 2 e⁻ (X = H)", "note": "The methods disagree on the spin of MoO⁺: the doublet is lower in ωB97M-V, by up to 0.10 eV. The relaxed MoO⁺ is taken as the quartet in every method.", "ωB97M-V": 10.53, "PBE0-D3(BJ)": 10.47, "r²SCAN-D4": 10.56, "B2GP-PLYP-D3(BJ)": 10.32, "CCSD(T)": 10.38}, {"member": "e⁻ + Mo(O)Me → MoO⁺ + CH3 + 2 e⁻ (X = Me)", "note": "The methods disagree on the spin of MoO⁺: the doublet is lower in ωB97M-V, by up to 0.10 eV. The relaxed MoO⁺ is taken as the quartet in every method.", "ωB97M-V": 10.42, "PBE0-D3(BJ)": 10.43, "r²SCAN-D4": 10.37, "B2GP-PLYP-D3(BJ)": 10.27, "CCSD(T)": 10.27}, {"member": "e⁻ + Mo(O)Et → MoO⁺ + C2H5 + 2 e⁻ (X = Et)", "note": "The methods disagree on the spin of MoO⁺: the doublet is lower in ωB97M-V, by up to 0.10 eV. The relaxed MoO⁺ is taken as the quartet in every method.", "ωB97M-V": 10.24, "PBE0-D3(BJ)": 10.27, "r²SCAN-D4": 10.24, "B2GP-PLYP-D3(BJ)": 10.13, "CCSD(T)": 10.15}, {"member": "e⁻ + MoOF → MoO⁺ + F + 2 e⁻ (X = F)", "note": "The methods disagree on the spin of MoO⁺: the doublet is lower in ωB97M-V, by up to 0.10 eV. The relaxed MoO⁺ is taken as the quartet in every method.", "ωB97M-V": 13.55, "PBE0-D3(BJ)": 13.48, "r²SCAN-D4": 13.67, "B2GP-PLYP-D3(BJ)": 13.44, "CCSD(T)": 13.47}, {"member": "e⁻ + MoOCl → MoO⁺ + Cl + 2 e⁻ (X = Cl)", "note": "The methods disagree on the spin of MoO⁺: the doublet is lower in ωB97M-V, by up to 0.10 eV. The relaxed MoO⁺ is taken as the quartet in every method.", "ωB97M-V": 12.27, "PBE0-D3(BJ)": 12.29, "r²SCAN-D4": 12.39, "B2GP-PLYP-D3(BJ)": 12.18, "CCSD(T)": 12.16}, {"member": "e⁻ + MoOBr → MoO⁺ + Br + 2 e⁻ (X = Br)", "note": "The methods disagree on the spin of MoO⁺: the doublet is lower in ωB97M-V, by up to 0.10 eV. The relaxed MoO⁺ is taken as the quartet in every method.", "ωB97M-V": 11.57, "PBE0-D3(BJ)": 11.69, "r²SCAN-D4": 11.79, "B2GP-PLYP-D3(BJ)": 11.6, "CCSD(T)": 11.54}, {"member": "e⁻ + MoO(NH2) → MoO⁺ + NH2 + 2 e⁻ (X = NH2, amido)", "note": "The methods disagree on the spin of MoO⁺: the doublet is lower in ωB97M-V, by up to 0.10 eV. The relaxed MoO⁺ is taken as the quartet in every method.", "ωB97M-V": 11.55, "PBE0-D3(BJ)": 11.54, "r²SCAN-D4": 11.56, "B2GP-PLYP-D3(BJ)": 11.46, "CCSD(T)": 11.46}, {"member": "e⁻ + MoO(NMe2) → MoO⁺ + NMe2 + 2 e⁻ (X = NMe2, dimethylamido)", "note": "The methods disagree on the spin of MoO⁺: the doublet is lower in ωB97M-V, by up to 0.10 eV. The relaxed MoO⁺ is taken as the quartet in every method.", "ωB97M-V": 11.1, "PBE0-D3(BJ)": 11.15, "r²SCAN-D4": 11.18, "B2GP-PLYP-D3(BJ)": 11.17, "CCSD(T)": 11.15}, {"member": "e⁻ + MoO(OH) → MoO⁺ + OH + 2 e⁻ (X = OH, hydroxo)", "note": "The methods disagree on the spin of MoO⁺: the doublet is lower in ωB97M-V, by up to 0.10 eV. The relaxed MoO⁺ is taken as the quartet in every method.", "ωB97M-V": 12.49, "PBE0-D3(BJ)": 12.45, "r²SCAN-D4": 12.56, "B2GP-PLYP-D3(BJ)": 12.42, "CCSD(T)": 12.44}, {"member": "e⁻ + MoO(OMe) → MoO⁺ + OCH3 + 2 e⁻ (X = OMe, methoxo)", "note": "The methods disagree on the spin of MoO⁺: the doublet is lower in ωB97M-V, by up to 0.10 eV. The relaxed MoO⁺ is taken as the quartet in every method.", "ωB97M-V": 11.99, "PBE0-D3(BJ)": 11.96, "r²SCAN-D4": 12.03, "B2GP-PLYP-D3(BJ)": 12.03, "CCSD(T)": 12.04}, {"member": "e⁻ + MoO(OEt) → MoO⁺ + OEt + 2 e⁻ (X = OEt, ethoxo)", "note": "The methods disagree on the spin of MoO⁺: the doublet is lower in ωB97M-V, by up to 0.10 eV. The relaxed MoO⁺ is taken as the quartet in every method. OEt keeps 1 imaginary mode, of up to 64i cm⁻¹, which pushing the atoms that way didn't remove.", "ωB97M-V": 11.98, "PBE0-D3(BJ)": 11.95, "r²SCAN-D4": 12.03, "B2GP-PLYP-D3(BJ)": 12.05, "CCSD(T)": 12.05}, {"member": "e⁻ + MoO(acac) → MoO⁺ + acac + 2 e⁻ (X = acac, acetylacetonato)", "note": "The methods disagree on the spin of MoO⁺: the doublet is lower in ωB97M-V, by up to 0.10 eV. The relaxed MoO⁺ is taken as the quartet in every method. The quartet of MoO(acac) lies too close to its doublet to be sure of its spin.", "ωB97M-V": 12.64, "PBE0-D3(BJ)": 12.62, "r²SCAN-D4": 12.7, "B2GP-PLYP-D3(BJ)": 12.73}, {"member": "e⁻ + MoO(Me-amd) → MoO⁺ + Me-amd + 2 e⁻ (X = Me-amd, N,N'-dimethylacetamidinato)", "note": "The methods disagree on the spin of MoO⁺: the doublet is lower in ωB97M-V, by up to 0.10 eV. The relaxed MoO⁺ is taken as the quartet in every method.", "ωB97M-V": 12.13, "PBE0-D3(BJ)": 12.12, "r²SCAN-D4": 12.06, "B2GP-PLYP-D3(BJ)": 12.22, "CCSD(T)": 12.11}], "agreement": {"margin": 0.05, "all methods": {"on_each_member's_sign": {"agree": 13, "disagree": 0}, "on_each_pair's_order": {"agree": 72, "disagree": 0, "too_close_to_tell": 6}}, "PBE0-D3(BJ) against ωB97M-V": {"on_each_member's_sign": {"agree": 13, "disagree": 0}, "on_each_pair's_order": {"agree": 75, "disagree": 0, "too_close_to_tell": 3}, "mean_difference": -0.00308, "mean_absolute_difference_as_percent_of_the_mean_size": 0.3, "mean_absolute_difference_in_changes_between_members_as_percent_of_their_mean_size": 5.0}, "r²SCAN-D4 against ωB97M-V": {"on_each_member's_sign": {"agree": 13, "disagree": 0}, "on_each_pair's_order": {"agree": 74, "disagree": 0, "too_close_to_tell": 4}, "mean_difference": 0.0523, "mean_absolute_difference_as_percent_of_the_mean_size": 0.6, "mean_absolute_difference_in_changes_between_members_as_percent_of_their_mean_size": 7.7}, "B2GP-PLYP-D3(BJ) against ωB97M-V": {"on_each_member's_sign": {"agree": 13, "disagree": 0}, "on_each_pair's_order": {"agree": 74, "disagree": 0, "too_close_to_tell": 4}, "mean_difference": -0.0338, "mean_absolute_difference_as_percent_of_the_mean_size": 0.8, "mean_absolute_difference_in_changes_between_members_as_percent_of_their_mean_size": 10.6}, "CCSD(T) against ωB97M-V": {"on_each_member's_sign": {"agree": 12, "disagree": 0}, "on_each_pair's_order": {"agree": 63, "disagree": 0, "too_close_to_tell": 3}, "mean_difference": -0.05, "mean_absolute_difference_as_percent_of_the_mean_size": 0.7, "mean_absolute_difference_in_changes_between_members_as_percent_of_their_mean_size": 8.0}}}, {"quantity": "the threshold at 0 K of dissociative attachment, with the electron on what remains, in eV", "methods_and_checks": ["A threshold is the least energy that an electron has to bring for the parts at rest, with no barrier or resonance calculated, and a negative one means that the step gives out energy. Single points in PySCF, in a triple-zeta basis with diffuse functions (quadruple zeta for CCSD(T)), on ωB97X-D3(BJ) structures, with a shared spin–orbit shift and, unless the value is vertical, zero-point energy. A member may never have been made. Each ion has the lowest form that any start reached. Other isomers weren't searched for, and may lie lower. Thresholds of attachment aren't checked against measurements."], "members": [{"member": "e⁻ + Mo(O)H → MoO⁻ + H (X = H)", "note": "The methods disagree on the spin of MoO⁻: the sextet is lower in PBE0-D3(BJ) and r²SCAN-D4, by up to 0.23 eV. The relaxed MoO⁻ is taken as the quartet in every method.", "ωB97M-V": 1.82, "PBE0-D3(BJ)": 1.91, "r²SCAN-D4": 2.0, "B2GP-PLYP-D3(BJ)": 1.88, "CCSD(T)": 1.73}, {"member": "e⁻ + Mo(O)Me → MoO⁻ + CH3 (X = Me)", "note": "The methods disagree on the spin of MoO⁻: the sextet is lower in PBE0-D3(BJ) and r²SCAN-D4, by up to 0.23 eV. The relaxed MoO⁻ is taken as the quartet in every method.", "ωB97M-V": 1.7, "PBE0-D3(BJ)": 1.88, "r²SCAN-D4": 1.81, "B2GP-PLYP-D3(BJ)": 1.83, "CCSD(T)": 1.62}, {"member": "e⁻ + Mo(O)Et → MoO⁻ + C2H5 (X = Et)", "note": "The methods disagree on the spin of MoO⁻: the sextet is lower in PBE0-D3(BJ) and r²SCAN-D4, by up to 0.23 eV. The relaxed MoO⁻ is taken as the quartet in every method.", "ωB97M-V": 1.52, "PBE0-D3(BJ)": 1.71, "r²SCAN-D4": 1.68, "B2GP-PLYP-D3(BJ)": 1.69, "CCSD(T)": 1.5}, {"member": "e⁻ + MoOF → MoO⁻ + F (X = F)", "note": "The methods disagree on the spin of MoO⁻: the sextet is lower in PBE0-D3(BJ) and r²SCAN-D4, by up to 0.23 eV. The relaxed MoO⁻ is taken as the quartet in every method.", "ωB97M-V": 4.83, "PBE0-D3(BJ)": 4.93, "r²SCAN-D4": 5.12, "B2GP-PLYP-D3(BJ)": 5.0, "CCSD(T)": 4.82}, {"member": "e⁻ + MoOCl → MoO⁻ + Cl (X = Cl)", "note": "The methods disagree on the spin of MoO⁻: the sextet is lower in PBE0-D3(BJ) and r²SCAN-D4, by up to 0.23 eV. The relaxed MoO⁻ is taken as the quartet in every method.", "ωB97M-V": 3.55, "PBE0-D3(BJ)": 3.74, "r²SCAN-D4": 3.84, "B2GP-PLYP-D3(BJ)": 3.74, "CCSD(T)": 3.51}, {"member": "e⁻ + MoOBr → MoO⁻ + Br (X = Br)", "note": "The methods disagree on the spin of MoO⁻: the sextet is lower in PBE0-D3(BJ) and r²SCAN-D4, by up to 0.23 eV. The relaxed MoO⁻ is taken as the quartet in every method.", "ωB97M-V": 2.85, "PBE0-D3(BJ)": 3.14, "r²SCAN-D4": 3.24, "B2GP-PLYP-D3(BJ)": 3.15, "CCSD(T)": 2.89}, {"member": "e⁻ + MoO(NH2) → MoO⁻ + NH2 (X = NH2, amido)", "note": "The methods disagree on the spin of MoO⁻: the sextet is lower in PBE0-D3(BJ) and r²SCAN-D4, by up to 0.23 eV. The relaxed MoO⁻ is taken as the quartet in every method.", "ωB97M-V": 2.83, "PBE0-D3(BJ)": 2.99, "r²SCAN-D4": 3.01, "B2GP-PLYP-D3(BJ)": 3.02, "CCSD(T)": 2.81}, {"member": "e⁻ + MoO(NMe2) → MoO⁻ + NMe2 (X = NMe2, dimethylamido)", "note": "The methods disagree on the spin of MoO⁻: the sextet is lower in PBE0-D3(BJ) and r²SCAN-D4, by up to 0.23 eV. The relaxed MoO⁻ is taken as the quartet in every method.", "ωB97M-V": 2.38, "PBE0-D3(BJ)": 2.6, "r²SCAN-D4": 2.62, "B2GP-PLYP-D3(BJ)": 2.72, "CCSD(T)": 2.5}, {"member": "e⁻ + MoO(OH) → MoO⁻ + OH (X = OH, hydroxo)", "note": "The methods disagree on the spin of MoO⁻: the sextet is lower in PBE0-D3(BJ) and r²SCAN-D4, by up to 0.23 eV. The relaxed MoO⁻ is taken as the quartet in every method.", "ωB97M-V": 3.77, "PBE0-D3(BJ)": 3.9, "r²SCAN-D4": 4.0, "B2GP-PLYP-D3(BJ)": 3.98, "CCSD(T)": 3.79}, {"member": "e⁻ + MoO(OMe) → MoO⁻ + OCH3 (X = OMe, methoxo)", "note": "The methods disagree on the spin of MoO⁻: the sextet is lower in PBE0-D3(BJ) and r²SCAN-D4, by up to 0.23 eV. The relaxed MoO⁻ is taken as the quartet in every method.", "ωB97M-V": 3.27, "PBE0-D3(BJ)": 3.41, "r²SCAN-D4": 3.48, "B2GP-PLYP-D3(BJ)": 3.59, "CCSD(T)": 3.39}, {"member": "e⁻ + MoO(OEt) → MoO⁻ + OEt (X = OEt, ethoxo)", "note": "The methods disagree on the spin of MoO⁻: the sextet is lower in PBE0-D3(BJ) and r²SCAN-D4, by up to 0.23 eV. The relaxed MoO⁻ is taken as the quartet in every method. OEt keeps 1 imaginary mode, of up to 64i cm⁻¹, which pushing the atoms that way didn't remove.", "ωB97M-V": 3.26, "PBE0-D3(BJ)": 3.4, "r²SCAN-D4": 3.47, "B2GP-PLYP-D3(BJ)": 3.6, "CCSD(T)": 3.4}, {"member": "e⁻ + MoO(acac) → MoO⁻ + acac (X = acac, acetylacetonato)", "note": "The methods disagree on the spin of MoO⁻: the sextet is lower in PBE0-D3(BJ) and r²SCAN-D4, by up to 0.23 eV. The relaxed MoO⁻ is taken as the quartet in every method. The quartet of MoO(acac) lies too close to its doublet to be sure of its spin.", "ωB97M-V": 3.92, "PBE0-D3(BJ)": 4.07, "r²SCAN-D4": 4.14, "B2GP-PLYP-D3(BJ)": 4.29}, {"member": "e⁻ + MoO(Me-amd) → MoO⁻ + Me-amd (X = Me-amd, N,N'-dimethylacetamidinato)", "note": "The methods disagree on the spin of MoO⁻: the sextet is lower in PBE0-D3(BJ) and r²SCAN-D4, by up to 0.23 eV. The relaxed MoO⁻ is taken as the quartet in every method.", "ωB97M-V": 3.41, "PBE0-D3(BJ)": 3.56, "r²SCAN-D4": 3.5, "B2GP-PLYP-D3(BJ)": 3.78, "CCSD(T)": 3.46}], "agreement": {"margin": 0.05, "all methods": {"on_each_member's_sign": {"agree": 13, "disagree": 0}, "on_each_pair's_order": {"agree": 72, "disagree": 0, "too_close_to_tell": 6}}, "PBE0-D3(BJ) against ωB97M-V": {"on_each_member's_sign": {"agree": 13, "disagree": 0}, "on_each_pair's_order": {"agree": 75, "disagree": 0, "too_close_to_tell": 3}, "mean_difference": 0.164, "mean_absolute_difference_as_percent_of_the_mean_size": 5.4, "mean_absolute_difference_in_changes_between_members_as_percent_of_their_mean_size": 5.2}, "r²SCAN-D4 against ωB97M-V": {"on_each_member's_sign": {"agree": 13, "disagree": 0}, "on_each_pair's_order": {"agree": 74, "disagree": 0, "too_close_to_tell": 4}, "mean_difference": 0.215, "mean_absolute_difference_as_percent_of_the_mean_size": 7.2, "mean_absolute_difference_in_changes_between_members_as_percent_of_their_mean_size": 8.0}, "B2GP-PLYP-D3(BJ) against ωB97M-V": {"on_each_member's_sign": {"agree": 13, "disagree": 0}, "on_each_pair's_order": {"agree": 74, "disagree": 0, "too_close_to_tell": 4}, "mean_difference": 0.243, "mean_absolute_difference_as_percent_of_the_mean_size": 8.1, "mean_absolute_difference_in_changes_between_members_as_percent_of_their_mean_size": 10.5}, "CCSD(T) against ωB97M-V": {"on_each_member's_sign": {"agree": 12, "disagree": 0}, "on_each_pair's_order": {"agree": 63, "disagree": 0, "too_close_to_tell": 3}, "mean_difference": 0.0192, "mean_absolute_difference_as_percent_of_the_mean_size": 2.1, "mean_absolute_difference_in_changes_between_members_as_percent_of_their_mean_size": 8.1}}}]}